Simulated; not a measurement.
{"formula": "Y4TeS2", "space_group": "R-3m", "property": "relaxed structure and formation energy", "method": {"name": "r²SCAN+rVV10", "program": "dft", "known_error": "On layered crystals in our tests, it missed measured formation enthalpies by 0.08 eV per atom and volumes by 1.9% on average. Its competing phases and elements may have used one too. Put on one zero, their energies agreed within 0.13 meV per atom in nine of ten, but about one magnetic run in fifty ended in another state."}, "notes": ["A learned potential took the relaxation's first steps, and DFT finished it. No distortion of lower symmetry was looked for, except any that an order of spins or orbitals brings, so the crystal may be unstable against one.", "The values with spin–orbit coupling rest on a further run, with no atom moved and the spins started along c. All the others leave it out.", "The hull is built from a list of measured and predicted phases of these elements, in the same method. Most of those were relaxed by a learned potential and then loosely by DFT, which in a few left the potential's cell as it was.", "In our tests the cohesive energies of 22 transition metals missed by 0.4 eV per atom on average, and a compound carries its elements' errors in proportion.", "The states at the Fermi level are averaged over about 0.1 eV.", "A label such as Y1 counts that element's sites, in the structure's order.", "The formation energy is relative to hcp Y (ferromagnetic in r²SCAN+rVV10, unlike the real metal; the moments lower that metal by about 40 meV per Y atom), trigonal Te and orthorhombic S₈.", "Our list of phases has no other structure of this formula, so none was compared."], "caution": "Some of these results are doubtful; see the notes after them.", "structure": {"cell": {"a": 3.963, "c": 39.224}, "sites": [["Y", "6c", 0, 0, 0.1294], ["Y", "6c", 0, 0, 0.2803], ["Te", "3a", 0, 0, 0], ["S", "6c", 0, 0, 0.4234]], "relaxed_in": "r²SCAN+rVV10", "before_relaxation": {"source": "a calculated one from the Alexandria database", "space_group": "R-3m", "cell": {"a": 3.973, "c": 39.541}, "sites": [["Y", "6c", 0, 0, 0.1296], ["Y", "6c", 0, 0, 0.2802], ["Te", "3a", 0, 0, 0], ["S", "6c", 0, 0, 0.4238]]}}, "values": {"formation_energy_eV_per_atom": -1.756, "energy_above_hull_meV_per_atom": 39, "cohesive_energy_eV_per_atom": 5.47, "band_gap_eV": 0.0, "states_at_fermi_level_per_eV_per_atom": 0.33, "unenhanced_sommerfeld_coefficient_mJ_per_K2_per_mol_of_atoms": 0.78, "density_g_per_cm3": 5.11, "volume_Å3_per_atom": 25.4, "magnetic_order": "ferromagnetic", "kind_of_order_is_decided_in_this_method": false, "net_moment_μB_per_formula_unit": 0.22, "formation_energy_with_spin_orbit_eV_per_atom": -1.753, "band_gap_with_spin_orbit_eV": 0.0, "states_at_fermi_level_with_spin_orbit_per_eV_per_atom": 0.33, "dimensions_of_bonding": 2, "is_polar": false, "nearest_neighbours_Å": {"Y–S": 2.71, "Y–Te": 3.09}, "neighbours": {"Y1": "3 S at 2.76 Å [YS₃, with angles of 92°]", "Y2": "3 S at 2.71 Å and 3 Te at 3.09 Å [YS₃Te₃ octahedron, angles 80 to 94°]", "Te": "6 Y at 3.09 Å", "S": "6 Y (3 at 2.71 and 3 at 2.76 Å)"}, "shortest_distances_of_other_pairs_Å": {"Y–Y": 3.71}, "lowest_mixture_of_other_formulas": [{"formula": "Y2TeS", "space_group": "P6_3/mmc", "share_of_atoms": 0.571, "formation_energy_eV_per_atom": -1.982, "structure_is_by_analogy": true}, {"formula": "Y6S5", "space_group": "C2/m", "share_of_atoms": 0.314, "formation_energy_eV_per_atom": -2.107, "structure_is_from": "Alexandria"}, {"formula": "Y", "share_of_atoms": 0.114}], "energy_above_that_mixture_meV_per_atom": 39}, "notes_on_the_results": {"notes": ["Through its 3 S, Y1 shares edges with 3 Y, and corners with 9 Y (Y–S–Y 92 to 178°). Through its 3 Te and 3 S, Y2 shares edges with 12 Y, and corners with 6 Y (Y–S/Te–Y 178 to 180°).", "The strongest bonds, judged by their lengths, form layers, and the shortest contact between those is Y–Y at 3.71 Å.", "The relaxed crystal is itself among the listed phases, one from Alexandria.", "The magnetic order is undecided, since the lowest states are too close to rank with confidence. DFT often gives a metal weak moments that the real one lacks, so this one's may not be real."]}, "run_times": {"relaxation_and_ground_state": ["The learned potential PET-MAD, first guess at the structure, which DFT may not use (7 atoms): 10 s on 4 vCPUs (Intel Xeon).", "r²SCAN+rVV10 single point, 7 runs (7 atoms): from 7 s (196 k-points, light settings) to 25 s (196 k-points, spin-polarised, light settings) on 4 vCPUs (AMD EPYC), summing to 92 s.", "r²SCAN+rVV10 single point, 4 runs (spin-polarised): from 8 s (14 atoms, 100 k-points, light settings) to 20 s (14 atoms, 98 k-points, light settings) on 16 vCPUs (AMD EPYC), summing to 55 s.", "r²SCAN+rVV10 relaxation (7 atoms, 256 k-points, spin-polarised, 5 steps): 14 s on 16 vCPUs (AMD EPYC).", "r²SCAN+rVV10 single point with band energies (7 atoms, 675 k-points, bands at 140 k-points, spin-polarised): 18 s on 16 vCPUs (AMD EPYC).", "r²SCAN+rVV10 single point with density of states (7 atoms, 121 k-points, 968-point k-mesh for the density of states, spin-polarised): 11 s on 16 vCPUs (AMD EPYC).", "r²SCAN+rVV10+SOC single point with density of states (7 atoms, 121 k-points, 968-point k-mesh for the density of states): 64 s on 16 vCPUs (AMD EPYC).", "Together these used 50 vCPU-minutes."]}}